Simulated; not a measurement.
{"formula": "Fe3GaAl", "space_group": "R-3m", "property": "magnetic ground state among collinear orders", "method": {"name": "r²SCAN", "program": "dft", "known_error": "On metals of V to Ni other than oxides and halides in our tests, it told rightly whether a magnet has a net moment or is an antiferromagnet in 82 of 96, made strong magnets' net moments 14% too large on average, and gave moments to 13 of 22 that have no magnetic order. Its competing phases and elements may have used one too. Put on one zero, their energies agreed within 0.13 meV per atom in nine of ten, but about one magnetic run in fifty ended in another state."}, "notes": ["The moments are spins alone, and a site's is that within a sphere whose radius is about 0.4 of its atom's shortest bond.", "Moments that are too large can reverse the polarisation's sign, as they do in iron.", "r²SCAN puts the magnetic metals Cr, Fe and Co too low in energy beside many of their compounds, so one that has been made can seem unstable, most of all where that element is among its competing phases.", "In our tests r²SCAN made most magnetic metals' net moments too large, a few by over half. A weak moment can be several times too large, and even a large one may not be real."], "caution": "Some of these results are doubtful; see the notes after them.", "values": {"magnetic_order": "ferromagnetic", "kind_of_order_is_decided_in_this_method": true, "net_moment_μB_per_formula_unit": 6.43, "magnetisation_T": 1.1, "site_moments_μB": {"Fe": 2.38, "Ga": -0.11, "Al": -0.16}, "spin_polarisation_at_fermi_level_percent": -22, "list_of_orders": [{"order": "parallel spins", "energy_meV_per_magnetic_atom": 0}, {"order": "spins opposed in none of the Fe–Fe pairs at 2.49 Å, none at 2.52 Å, none at 2.56 Å and all at 4.17 Å", "energy_meV_per_magnetic_atom": 9.0}, {"order": "spins opposed in none of the Fe–Fe pairs at 2.49 Å, none at 2.52 Å, all at 2.56 Å and all at 4.17 Å", "energy_meV_per_magnetic_atom": 124}, {"order": "spins opposed in none of the Fe–Fe pairs at 2.49 Å, 2/3 at 2.52 Å, none at 2.56 Å and 1/3 at 4.17 Å", "energy_meV_per_magnetic_atom": 128}]}, "structure": {"cell": {"a": 5.008, "c": 18.861}, "sites": [["Fe", "18h", 0.1658, 0.8342, 0.4439], ["Ga", "6c", 0, 0, 0.3321], ["Al", "6c", 0, 0, 0.1031]], "relaxed_in": "r²SCAN", "starting_structure": "a calculated one from the Alexandria database"}, "ground_state": {"method": "r²SCAN", "program": "dft", "energy_above_hull_meV_per_atom": 110}, "notes_on_the_results": {"notes": ["By their coarse meshes of k-points, the list's energies can be several meV off.", "The polarisation is averaged over about 0.1 eV, and is negative since it favours the minority spin.", "This is the lowest state found from 16 collinear starts. The list's distances and energies, per Fe, are from rougher runs with fewer k-points, on the structure relaxed from parallel spins. With the two compared states relaxed and with the full k-points, the best other state lies 8.0 meV per Fe higher. The list leaves out further states, from +128 up."]}}